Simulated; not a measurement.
{"material": "amorphous SiO₂/largely crystalline HfO₂ with an oxide layer of 75% Ti and 25% Pr", "family": "dipole layers between amorphous silica and largely crystalline hafnia", "design": {"dopant": "Ti", "codopant": "Pr", "share": 25}, "added_cations_1e14_per_cm2": {"Pr": 1.81, "Ti": 5.44}, "method": "Learned potentials made this structure. NEP89 quenched the two films, and PET-MAD relaxed them, and then, with every mass set to 25 u, melted the middle of the stack at 5000 K, held it at 3200 K for 4.5 ps, cooled it to 1400 K in 9 ps and then to 100 K, and relaxed it. r²SCAN in our DFT code at 500 eV (PAW, Γ point, dipole correction) then relaxed it for up to 12 steps, towards 0.12 eV/Å. Atoms tagged 0 stayed where the potentials put them, and those tagged 2 moved as one body. The undoped stacks' and crystalline oxides' values were calculated beforehand in our DFT code, with the same PAW files. A threshold shift is the vacuum step of a blank, which is the same stack with a layer of HfO₂, less this stack's. The learned potential is poor for open 4f shells, so it melted La in place of Pr, and only the DFT relaxation tells the two apart. There Pr is trivalent, with its 4f electrons held in the core, so their levels are left out of the gap.", "check_against_measurements": "This method missed its check: for six elements, differences between mean shifts were 0.32 V off, where 0.25 was allowed and predicting no change gives 0.44. That supports a large change's direction, and not its size. The other quantities are unchecked. No measured shift was compared for Pr. Measured with Ti alone, in other stacks: about +0.25 V for 1 nm of its oxide (Maeng et al., Applied Physics Letters 96, 082905, 2010).", "limits": "There is no silicon channel, gate metal or fixed charge, and the layer was put at the interface by hand. The potentials have no explicit long-range electrostatics. PET-MAD's energies favour large dipoles more than r²SCAN's do, so it probably exaggerates differences between layers. The slab's free faces can set its gap. The melt's height is fixed by an assumed volume for each oxide, which the added thickness mostly repeats.", "note": "This is one small glass. Its step scatters from glass to glass by 0.6 to 1.2 V, depending on the layer, so only the mean of many is a prediction. A state's shares are as our DFT code divides it among the atoms, and another division would give other shares.", "caution": "Some of these results are doubtful; see the notes after them.", "zero_of_the_shifts": "The blank only adds HfO₂ to HfO₂, which should shift nothing, yet its vacuum step lies 0.26 ± 0.05 V from that of the stack with no layer, for an unknown cause. So the zero of these shifts is unsure by about that much, and those from the blank were mostly more negative than the measured ones. This layer's mean shift is negative from the blank and positive from the stack with no layer, so the calculation doesn't show which way it moves a threshold.", "threshold_shift_of_all_cells_V": {"mean": -0.144, "standard_error": 0.068, "cells": 127, "mean_from_the_stack_with_no_layer": 0.122}, "r2SCAN": {"vacuum_step_hafnia_less_silica_eV": -0.914, "slab_gap_eV": 3.222, "highest_filled_state_shares": {"O": 0.93, "Si": 0.01, "Hf": 0.02, "Ti": 0.03, "Pr": 0.01}, "lowest_empty_state_shares": {"O": 0.23, "Si": 0.0, "Hf": 0.04, "Ti": 0.73, "Pr": 0.0}, "threshold_shift_V": 0.14, "largest_force_left_eV_per_angstrom": 0.116, "dopants": {"Pr": {"effective_coordination_number": 4.15, "oxygen_bond_angstrom": 2.35, "share_of_its_oxygens_on_Si": 0.67, "share_of_its_oxygens_on_Hf": 0.33}, "Ti": {"effective_coordination_number": 4.69, "oxygen_bond_angstrom": 1.897, "share_of_its_oxygens_on_Si": 0.23, "share_of_its_oxygens_on_Hf": 0.69}}, "Si_O_Si_bridges": 42, "oxygens_on_one_Si": 12, "O_O_bonds": 0}, "structure_from_the_learned_potentials": {"cell_angstrom": [10.5, 10.5, 29.0], "elements": "O O O O O O Si O O O O Si O Si O O O O O O Si Si O O O Si O O Si Si O O Si O O O Si Si O O O Si O Si O Si O O O O O Si Si Si O O Si Si O Si O Si O Si O O O Si O O O Si O O O Hf O O O Hf Hf Hf O O O Hf Hf O O O O O O O O O O O Hf O O Hf O Hf O Hf O O Hf Hf O O Hf O O Hf Hf Hf O O O O O Hf Hf Hf O O O O O O Hf O O O Hf Hf O O Hf Hf O O O O O Ti O O O Pr O O Pr Ti Ti O O O O O Ti Ti O O Ti", "tags": "10001101011011010100010001101011110100110100101110011000110110110010001012112222121121221212222111111221211221212112211222212111121221121112221211111111111111111111111", "positions_angstrom": [[0.71, 1.813, 10.735], [0.661, 9.747, 8.235], [6.392, 0.08, 5.97], [7.056, 6.276, 7.86], [5.583, 1.868, 17.987], [6.687, 4.451, 9.939], [3.548, 4.322, 8.482], [2.532, 8.457, 10.176], [1.014, 5.761, 5.612], [3.005, 8.145, 7.925], [7.649, 7.382, 13.102], [2.032, 4.522, 5.911], [7.278, 4.846, 12.635], [6.255, 8.921, 9.915], [0.21, 8.219, 6.117], [8.873, 2.257, 9.582], [8.786, 9.761, 6.96], [3.511, 5.746, 9.366], [6.623, 9.384, 8.384], [3.448, 2.837, 9.129], [7.683, 5.137, 8.791], [3.558, 7.381, 9.316], [4.848, 4.446, 7.512], [6.923, 8.059, 6.035], [3.56, 4.6, 5.259], [10.385, 5.731, 9.472], [4.149, 2.46, 15.288], [0.083, 6.417, 8.023], [2.183, 9.336, 8.784], [8.781, 2.547, 7.984], [7.567, 8.257, 10.604], [0.44, 5.671, 12.963], [0.674, 7.058, 12.095], [1.957, 7.772, 12.731], [0.452, 0.403, 5.857], [4.876, 4.093, 12.055], [10.4, 6.648, 6.413], [6.131, 1.59, 6.537], [0.288, 4.152, 9.574], [1.464, 3.197, 12.866], [1.228, 3.154, 5.462], [0.068, 4.102, 13.051], [7.602, 1.926, 7.097], [0.953, 1.858, 6.423], [0.778, 6.516, 10.552], [5.069, 4.354, 5.906], [8.801, 5.837, 9.767], [5.043, 7.822, 9.794], [6.867, 2.38, 11.66], [2.431, 1.623, 7.032], [10.278, 2.245, 7.477], [1.369, 1.612, 12.224], [10.106, 2.935, 10.422], [3.51, 1.493, 8.225], [5.62, 2.829, 5.586], [5.017, 1.381, 7.691], [8.32, 8.42, 12.062], [6.394, 3.96, 11.534], [8.871, 6.285, 5.927], [7.005, 6.032, 13.706], [0.331, 0.737, 13.11], [7.275, 6.494, 6.268], [7.535, 5.811, 15.306], [10.366, 2.913, 15.771], [2.263, 4.556, 7.523], [8.531, 4.134, 7.852], [5.723, 10.068, 11.006], [10.399, 9.663, 6.789], [6.222, 5.468, 5.513], [3.064, 0.186, 9.034], [9.848, 3.649, 17.154], [7.186, 9.444, 6.849], [9.31, 1.101, 18.396], [4.069, 10.196, 23.729], [5.737, 9.738, 19.037], [9.182, 7.664, 19.375], [9.306, 2.549, 21.727], [7.566, 7.756, 23.683], [7.572, 10.198, 23.731], [5.817, 3.797, 23.311], [5.876, 2.922, 19.603], [7.568, 1.138, 22.206], [7.721, 3.738, 19.025], [7.483, 1.386, 20.077], [4.067, 2.503, 23.678], [0.566, 10.47, 18.453], [4.072, 6.383, 22.205], [9.319, 0.019, 21.917], [0.494, 6.463, 20.061], [4.066, 4.946, 23.737], [6.016, 5.229, 17.644], [2.312, 2.543, 21.726], [0.572, 4.942, 23.741], [9.314, 7.797, 21.726], [5.821, 0.02, 21.914], [4.187, 4.009, 19.504], [1.978, 6.633, 18.07], [9.358, 9.255, 15.074], [2.34, 2.816, 19.537], [7.824, 9.106, 19.946], [0.428, 3.884, 19.741], [5.821, 9.048, 23.303], [5.814, 2.546, 21.723], [3.807, 5.522, 18.062], [7.567, 4.947, 23.741], [9.322, 2.639, 19.62], [2.417, 1.502, 18.009], [0.562, 2.5, 23.682], [9.316, 3.797, 23.316], [5.997, 7.756, 19.392], [5.82, 5.267, 21.921], [4.067, 1.501, 20.103], [7.569, 6.386, 22.211], [4.054, 6.773, 20.024], [5.953, 0.74, 13.88], [2.322, 9.045, 23.304], [0.572, 6.38, 22.208], [5.707, 6.794, 16.151], [1.037, 10.464, 16.522], [2.328, 7.792, 21.719], [7.561, 2.504, 23.684], [4.076, 7.753, 23.677], [9.32, 5.27, 21.929], [2.164, 7.836, 19.654], [4.068, 1.134, 22.204], [7.847, 4.594, 17.034], [7.536, 6.569, 20.094], [3.955, 5.575, 16.066], [0.703, 1.37, 20.048], [0.577, 7.751, 23.675], [4.271, 0.214, 16.453], [2.32, 5.265, 21.918], [9.32, 9.049, 23.309], [2.634, 9.562, 18.858], [9.231, 9.23, 17.894], [0.57, 10.192, 23.734], [5.901, 1.508, 15.85], [4.172, 0.278, 18.439], [2.157, 4.226, 18.037], [2.317, 0.017, 21.915], [0.568, 1.132, 22.208], [2.318, 3.796, 23.311], [0.387, 8.899, 19.705], [5.821, 7.795, 21.719], [9.893, 8.062, 12.055], [8.094, 10.001, 12.414], [2.355, 0.128, 14.523], [0.594, 5.3, 18.488], [1.47, 2.688, 15.676], [7.264, 7.662, 17.618], [5.421, 6.211, 14.054], [3.414, 9.509, 12.727], [9.617, 3.571, 11.845], [9.946, 3.902, 14.525], [3.722, 4.368, 14.001], [6.696, 0.67, 12.261], [2.695, 1.234, 15.881], [9.629, 1.494, 15.488], [9.478, 6.049, 17.975], [7.124, 3.066, 16.046], [4.664, 7.48, 17.765], [6.438, 8.487, 15.33], [0.088, 0.069, 14.87], [7.724, 10.441, 18.742], [2.812, 0.965, 12.012], [7.209, 0.061, 16.843], [7.91, 8.952, 16.246]]}, "structure_after_r2SCAN": {"cell_angstrom": [10.5, 10.5, 29.0], "elements": "O O O O O O Si O O O O Si O Si O O O O O O Si Si O O O Si O O Si Si O O Si O O O Si Si O O O Si O Si O Si O O O O O Si Si Si O O Si Si O Si O Si O Si O O O Si O O O Si O O O Hf O O O Hf Hf Hf O O O Hf Hf O O O O O O O O O O O Hf O O Hf O Hf O Hf O O Hf Hf O O Hf O O Hf Hf Hf O O O O O Hf Hf Hf O O O O O O Hf O O O Hf Hf O O Hf Hf O O O O O Ti O O O Pr O O Pr Ti Ti O O O O O Ti Ti O O Ti", "tags": "10001101011011010100010001101011110100110100101110011000110110110010001012112222121121221212222111111221211221212112211222212111121221121112221211111111111111111111111", "positions_angstrom": [[0.739, 1.786, 10.552], [0.661, 9.747, 8.235], [6.392, 0.08, 5.97], [7.056, 6.276, 7.86], [5.264, 1.557, 17.584], [6.651, 4.362, 9.804], [3.548, 4.322, 8.482], [2.559, 8.46, 10.175], [1.014, 5.761, 5.612], [2.951, 8.128, 7.91], [7.559, 7.167, 12.888], [2.032, 4.522, 5.911], [7.181, 4.624, 12.435], [6.236, 8.792, 9.836], [0.21, 8.219, 6.117], [8.844, 2.198, 9.552], [8.786, 9.761, 6.96], [3.455, 5.724, 9.38], [6.623, 9.384, 8.384], [3.448, 2.837, 9.129], [7.683, 5.137, 8.791], [3.517, 7.349, 9.28], [4.848, 4.446, 7.512], [6.923, 8.059, 6.035], [3.56, 4.6, 5.259], [10.377, 5.694, 9.448], [3.864, 2.207, 14.941], [0.083, 6.417, 8.023], [2.183, 9.342, 8.78], [8.781, 2.547, 7.984], [7.56, 8.13, 10.476], [0.384, 5.552, 12.918], [0.653, 6.952, 12.071], [1.945, 7.632, 12.693], [0.452, 0.403, 5.857], [4.784, 3.85, 11.74], [10.4, 6.648, 6.413], [6.131, 1.59, 6.537], [0.272, 4.118, 9.492], [1.372, 3.084, 12.764], [1.228, 3.154, 5.462], [-0.024, 3.995, 12.959], [7.602, 1.926, 7.097], [0.953, 1.858, 6.423], [0.803, 6.442, 10.523], [5.069, 4.354, 5.906], [8.798, 5.801, 9.785], [5.042, 7.7, 9.673], [6.827, 2.198, 11.44], [2.431, 1.623, 7.032], [10.278, 2.245, 7.477], [1.305, 1.499, 12.058], [10.106, 2.889, 10.322], [3.51, 1.493, 8.225], [5.62, 2.829, 5.586], [5.017, 1.381, 7.691], [8.278, 8.261, 11.95], [6.322, 3.761, 11.327], [8.871, 6.285, 5.927], [6.834, 5.835, 13.432], [0.15, 0.652, 12.809], [7.275, 6.494, 6.268], [7.274, 5.603, 15.03], [10.029, 2.589, 15.505], [2.263, 4.556, 7.523], [8.531, 4.134, 7.852], [5.638, 9.904, 10.904], [10.399, 9.663, 6.789], [6.222, 5.468, 5.513], [3.064, 0.186, 9.034], [9.512, 3.24, 16.937], [7.186, 9.444, 6.849], [9.029, 0.73, 17.988], [3.785, 9.837, 23.273], [5.459, 9.388, 18.615], [8.905, 7.321, 18.96], [9.021, 2.191, 21.272], [7.281, 7.397, 23.228], [7.287, 9.84, 23.276], [5.532, 3.438, 22.856], [5.576, 2.594, 19.205], [7.284, 0.78, 21.751], [7.398, 3.429, 18.666], [7.199, 1.049, 19.624], [3.782, 2.144, 23.223], [0.282, 10.112, 18.055], [3.787, 6.024, 21.75], [9.034, -0.34, 21.462], [0.225, 6.113, 19.619], [3.782, 4.588, 23.281], [5.701, 5.002, 17.328], [2.027, 2.184, 21.271], [0.287, 4.584, 23.286], [9.029, 7.438, 21.27], [5.536, -0.339, 21.459], [3.89, 3.666, 19.084], [1.679, 6.289, 17.623], [9.094, 8.992, 14.693], [2.07, 2.475, 19.111], [7.522, 8.734, 19.537], [0.17, 3.55, 19.347], [5.537, 8.69, 22.848], [5.53, 2.188, 21.268], [3.526, 5.195, 17.638], [7.282, 4.589, 23.285], [9.044, 2.319, 19.138], [2.173, 1.165, 17.589], [0.277, 2.142, 23.226], [9.031, 3.439, 22.86], [5.713, 7.408, 18.969], [5.536, 4.909, 21.466], [3.788, 1.145, 19.668], [7.284, 6.028, 21.756], [3.767, 6.412, 19.58], [5.716, 0.505, 13.59], [2.038, 8.686, 22.849], [0.288, 6.022, 21.753], [5.405, 6.584, 15.766], [0.712, 10.143, 16.132], [2.043, 7.433, 21.264], [7.277, 2.146, 23.229], [3.791, 7.395, 23.221], [9.035, 4.912, 21.474], [1.893, 7.486, 19.199], [3.784, 0.775, 21.748], [7.535, 4.39, 16.748], [7.264, 6.207, 19.638], [3.718, 5.287, 15.651], [0.424, 1.035, 19.595], [0.292, 7.392, 23.22], [4.014, -0.087, 16.029], [2.036, 4.906, 21.463], [9.035, 8.691, 22.854], [2.34, 9.22, 18.425], [8.936, 8.871, 17.485], [0.285, 9.833, 23.279], [5.631, 1.292, 15.531], [3.897, -0.087, 18.011], [1.882, 3.887, 17.614], [2.032, -0.342, 21.46], [0.283, 0.774, 21.753], [2.033, 3.438, 22.856], [0.11, 8.54, 19.287], [5.537, 7.437, 21.264], [9.858, 7.942, 11.998], [8.013, 9.836, 12.304], [2.06, -0.158, 14.207], [0.32, 4.941, 18.071], [1.113, 2.311, 15.413], [6.95, 7.367, 17.181], [5.23, 6.02, 13.659], [3.422, 9.394, 12.584], [9.565, 3.496, 11.726], [9.748, 3.746, 14.375], [3.55, 4.135, 13.614], [6.634, 0.509, 12.075], [2.432, 0.972, 15.535], [9.268, 1.221, 15.1], [9.194, 5.714, 17.548], [6.829, 2.867, 15.711], [4.319, 7.213, 17.352], [6.121, 8.279, 14.931], [-0.176, -0.172, 14.496], [7.447, 10.091, 18.34], [2.762, 0.899, 11.9], [6.942, -0.214, 16.454], [7.639, 8.682, 15.829]]}, "notes_on_the_results": {"known_limit": "Where our DFT code holds a lanthanide's 4f shell in the core, it uses pslibrary's PAW files with an added f projector. That projector was set by agreement with VASP, so a repeat in VASP isn't wholly independent. "}, "run_times": ["melt and quench of 2 cells with the learned potential PET-MAD, 64 runs (167 atoms): 2,218 to 6,392 s each on 4 vCPUs (AMD EPYC, Intel Xeon).", "r²SCAN relaxation in our DFT code, 128 runs (167 atoms): 130 to 1,013 s each on 16 vCPUs (AMD EPYC, Intel Xeon).", "HSE06 single point in our DFT code, 4 runs (167 atoms): 500 to 757 s each on 16 vCPUs (AMD EPYC)."]}